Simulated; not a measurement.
{"formula": "ZrTiCu4", "space_group": "P4/mmm", "property": "a calculation that gave no result", "of": {"calculation": "magnetocrystalline anisotropy", "settings": {"functional": "r2SCAN", "self-consistent": false}}, "method": {"name": "magnetocrystalline anisotropy, for the crystal as relaxed in r²SCAN", "program": "dft"}, "notes": ["The remaining notes are on the crystal's structure and ground state.", "r²SCAN can give a metal moments that are too large, or that the real one lacks, and can choose the wrong order."], "caution": "The crystal's structure or ground state is in some doubt; see the notes after the results.", "structure": {"cell": {"a": 3.193, "c": 8.366}, "sites": [["Zr", "1a", 0, 0, 0], ["Ti", "1d", 0.5, 0.5, 0.5], ["Cu", "2g", 0, 0, 0.3359], ["Cu", "2h", 0.5, 0.5, 0.1933]], "relaxed_in": "r²SCAN", "starting_structure": "a calculated one from the Alexandria database"}, "ground_state": {"method": "r²SCAN", "program": "dft", "energy_above_hull_meV_per_atom": 63, "magnetic_order": "ferromagnetic", "kind_of_order_is_decided_in_this_method": false}, "notes_on_the_results": {"notes": ["The anisotropy is not settled, since the spins' response to spin–orbit coupling could not be solved.", "The remaining notes are on the crystal's structure and ground state.", "The magnetic order is undecided, since the lowest states are too close to rank with confidence."]}, "run_times": {"this_calculation": ["r²SCAN single point with force-theorem magnetic anisotropy, stopped by an error (6 atoms, 432 k-points, spin-polarised): 16 s on 16 vCPUs (AMD EPYC)."]}}